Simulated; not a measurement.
{"formula": "ZnSe", "space_group": "R3m", "property": "dielectric response", "method": {"name": "r²SCAN perturbation theory, at 0 K", "program": "dft", "known_error": "In our tests against measurements, in r²SCAN, electronic permittivities of main-group and closed-shell compounds were typically 4% too high (65 crystals), and static ones under 20 were 4% off (85, mostly measured at room temperature)."}, "notes": ["The indices and the reflectance, at normal incidence, hold well below the gap and above the vibrations, and the polarisability is by Clausius and Mossotti's relation. A single permittivity is a mean over directions, and the single index and the reflectance follow from the mean electronic permittivity. The principal indices are listed lowest first, and the birefringence is their spread.", "Tensors have x along a and y in the plane of a and b, and a Born tensor is that of the atom at its site's listed position, with a row for each direction of the field. An element's sites are numbered in the structure's order.", "The listed frequencies are harmonic, at Γ and transverse, with each degenerate set given once. Stability away from Γ wasn't calculated.", "The static permittivity is for a cell that keeps its shape, so it leaves out any part from a piezoelectric strain.", "The remaining notes are on the crystal's structure and ground state.", "The gap in r²SCAN is typically 20 to 30% too narrow, by our tests."], "caution": "Some of these results are doubtful; see the notes after them.", "values": {"static_permittivity": 9.31, "electronic_permittivity": 6.33, "ionic_permittivity": 2.98, "refractive_index": 2.52, "principal_refractive_indices": [2.511, 2.511, 2.525], "birefringence": 0.014, "reflectance_below_the_gap": 0.186, "electronic_polarisability_Å3_per_formula_unit": 6.95, "static_permittivity_tensor": [[9.18, 0, 0], [0, 9.18, 0], [0, 0, 9.57]], "electronic_permittivity_tensor": [[6.3, 0, 0], [0, 6.3, 0], [0, 0, 6.37]], "born_charges_e": [{"site": "Zn1", "mean": 2.05, "tensor": [[2.03, 0, 0], [0, 2.03, 0], [0, 0, 2.07]]}, {"site": "Zn2", "mean": 2.03, "tensor": [[1.99, 0, 0], [0, 1.99, 0], [0, 0, 2.1]]}, {"site": "Zn3", "mean": 2.03, "tensor": [[2.01, 0, 0], [0, 2.01, 0], [0, 0, 2.09]]}, {"site": "Zn4", "mean": 2.03, "tensor": [[1.99, 0, 0], [0, 1.99, 0], [0, 0, 2.1]]}, {"site": "Zn5", "mean": 2.02, "tensor": [[1.99, 0, 0], [0, 1.99, 0], [0, 0, 2.09]]}, {"site": "Se1", "mean": -2.04, "tensor": [[-2.0, 0, 0], [0, -2.0, 0], [0, 0, -2.11]]}, {"site": "Se2", "mean": -2.03, "tensor": [[-1.99, 0, 0], [0, -1.99, 0], [0, 0, -2.1]]}, {"site": "Se3", "mean": -2.03, "tensor": [[-2.02, 0, 0], [0, -2.02, 0], [0, 0, -2.06]]}, {"site": "Se4", "mean": -2.03, "tensor": [[-1.99, 0, 0], [0, -1.99, 0], [0, 0, -2.1]]}, {"site": "Se5", "mean": -2.04, "tensor": [[-2.01, 0, 0], [0, -2.01, 0], [0, 0, -2.08]]}], "infrared_active_frequencies_cm-1": [38, 38, 53, 54, 94, 94, 160, 161, 202, 203, 203, 203, 205, 206, 220, 220, 241, 241], "permittivity_that_each_adds": [0.0, 0.0, 0.0, 0.0, 0.0, 0.0, 0.0, 0.0, 0.0, 0.01, 1.07, 0.0, 0.77, 1.14, 0.0, 0.0, 0.0, 0.0], "other_optical_frequencies_cm-1": [], "highest_polar_longitudinal_frequency_cm-1": 249}, "measured": ["Measured on ZnSe (phase not stated): electronic permittivity 5.9 (optical dielectric constant).", "Measured on ZnSe (cubic, F-43m): electronic permittivity 5.9.", "Measured on ZnSe (zinc blende, F-43m): highest zone-centre phonon 205 cm⁻¹ (powder, 300 K, Raman scattering).", "Measured on ZnSe (F-43m): refractive index 2.4 (at 2500 nm).", "Measured on ZnSe (F-43m): refractive index 2.4 (infrared).", "Measured on ZnSe (zincblende, F-43m): refractive index 2.43 (at 1400 nm, 300 K).", "Measured on ZnSe (sphalerite, F-43m): static permittivity 9.12 (single crystal, free (constant stress)).", "Measured on ZnSe (F-43m): static permittivity 8.8.", "Measured on ZnSe (cubic, F-43m): static permittivity 9.12 (single crystal, 298 K, constant stress).", "Measured on ZnSe (cubic, F-43m): zone-centre LO phonon 253 cm⁻¹ (298 K, Raman scattering).", "Measured on ZnSe (phase not stated): zone-centre LO phonon 31.7 meV (90 to 250 K).", "Measured on ZnSe (F-43m): zone-centre LO phonon 250 cm⁻¹ (300 K, Raman)."], "structure": {"cell": {"a": 4.001, "c": 49.239}, "sites": [["Zn", "3a", 0, 0, 0], ["Zn", "3a", 0, 0, 0.1334], ["Zn", "3a", 0, 0, 0.2668], ["Zn", "3a", 0, 0, 0.4001], ["Zn", "3a", 0, 0, 0.5335], ["Se", "3a", 0, 0, 0.0499], ["Se", "3a", 0, 0, 0.1833], ["Se", "3a", 0, 0, 0.3166], ["Se", "3a", 0, 0, 0.45], ["Se", "3a", 0, 0, 0.5834]], "relaxed_in": "r²SCAN", "starting_structure": "a calculated one from the Alexandria database"}, "ground_state": {"method": "r²SCAN", "program": "dft", "energy_above_hull_meV_per_atom": 0, "magnetic_order": "none"}, "notes_on_the_results": {"notes": ["The k-mesh may be coarse for the vibrations. It wasn't refined further, since a small error in their forces would change the static permittivity by under 4%.", "Of the 2.98 that the ions add to the mean permittivity, 1.14 comes from the vibration at 206 cm⁻¹ (kinetic energy 53% Zn and 47% Se), 1.07 from that at 203 cm⁻¹ (55% Zn and 45% Se) and 0.77 from that at 205 cm⁻¹ (52% Zn and 48% Se). The polar vibrations' mean frequency, weighted by what each adds and taken over inverse squares, is 205 cm⁻¹.", "The lowest optical vibration's kinetic energy is 52% Se and 48% Zn, and the highest one's 52% Zn and 48% Se."]}, "run_times": {"this_property": ["r²SCAN DFPT Γ-point phonons, permittivity and Born charges with their ground state (10 atoms, 100 k-points, further k-points of its own for the field's response): 73 s on 16 vCPUs (Intel Xeon)."]}}